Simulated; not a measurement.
{"formula": "FeNiSi", "space_group": "Pnma", "property": "magnetic ground state among collinear orders", "method": {"name": "r²SCAN", "program": "dft", "known_error": "On metals of V to Ni other than oxides and halides in our tests, it told rightly whether a magnet has a net moment or is an antiferromagnet in 82 of 96, made strong magnets' net moments 14% too large on average, and gave moments to 13 of 22 that have no magnetic order."}, "notes": ["The moments are spins alone, and a site's is that within a sphere whose radius is about 0.4 of its atom's shortest bond.", "r²SCAN puts the magnetic metals Cr, Fe and Co too low in energy beside many of their compounds, so one that has been made can seem unstable, most of all where that element is among its competing phases.", "r²SCAN can give a metal moments that are too large, or that the real one lacks, and can choose the wrong order."], "caution": "Some of these results are doubtful; see the notes after them.", "structure": {"cell": {"a": 5.581, "b": 3.563, "c": 6.871}, "sites": [["Fe", "4c", 0.0391, 0.25, 0.1825], ["Ni", "4c", 0.1448, 0.25, 0.5587], ["Si", "4c", 0.2448, 0.25, 0.8759]], "relaxed_in": "r²SCAN", "starting_structure": "a calculated one from the Materials Project"}, "values": {"magnetic_order": "antiferromagnetic", "kind_of_order_is_decided_in_this_method": true, "net_moment_μB_per_formula_unit": 0.0, "site_moments_μB": {"Fe": [2.32, -2.32], "Ni": [0.11, -0.11]}, "list_of_orders": [{"order": "the ground state's order (spins opposed in all of the Fe–Fe pairs at 2.99 Å and none at 3.01 Å)", "energy_meV_per_magnetic_atom": -5.8}, {"order": "parallel spins", "energy_meV_per_magnetic_atom": 0}, {"order": "spins opposed in half of the Fe–Fe pairs at 2.99 Å and all at 3.01 Å", "energy_meV_per_magnetic_atom": 15.9}, {"order": "spins opposed in half of the Fe–Fe pairs at 2.99 Å and 1/4 at 3.01 Å", "energy_meV_per_magnetic_atom": 23}]}, "ground_state": {"method": "r²SCAN", "program": "dft", "energy_above_hull_meV_per_atom": 32}, "notes_on_the_results": {"notes": ["By their coarse meshes of k-points, the list's energies can be several meV off.", "Spins are opposed in all of the Fe–Fe pairs at 2.94 Å and in none at 3.11 Å. The spins form alternating (100) layers, 2.8 Å apart.", "This is the lowest state found from 20 collinear starts. The list's distances and energies, per Fe, are from rougher runs with fewer k-points, on the structure relaxed from parallel spins. With the two compared states relaxed and with the full k-points, this state lies 17.7 meV per Fe below parallel spins. The list leaves out further states, from +37 up.", "This order ends lower than in the list, after a relaxation that shifts atoms by up to 0.05 Å."]}}